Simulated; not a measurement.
{"material": "amorphous Ta₀.₉Sr₀.₁O₂.₃₅ on GaAs", "family": "amorphous insulators on silicon, germanium and other cubic channels", "design": {"channel": "GaAs", "host": "Ta", "guest": "Sr", "share": 0.1, "nitrogen": 0}, "what": "one periodic stack of amorphous Ta₀.₉Sr₀.₁O₂.₃₅ and GaAs(001), with two interfaces", "formula": "Ga48Sr4Ta34As40O101", "method": "A stack is periodic, with two abrupt interfaces on GaAs(001), and has no native oxide, interlayer, hydrogen or fixed charge. Both of the channel's faces end in Ga. The insulator has just enough extra anions to take the electrons of the faces' cut bonds. The insulator was melted and quenched between the faces by the learned potential PET-MAD, with every mass set to 25 u, under restraints that keep the channel whole, its back bonds free of anions, the anions apart and the film unpolarised. Then r²SCAN relaxed it for up to about eight steps at one k-point, with the channel's inner planes held, and lined up the two sides by the potentials at their atoms. The insulator's edges are medians over 6 cells of the glass alone, which PET-MAD quenched and r²SCAN relaxed. They are from PBE0 with 1/ε∞ of exact exchange, in one snapshot of PET-MAD's zero-point and 300 K vibrations. The channel's edges are HSE06's at r²SCAN's lattice, with the valence edge raised as spin–orbit coupling raises r²SCAN's. The code is our DFT code, but for the channel's lattice and spin–orbit shift and the glass's ε∞, which are VASP's.", "check_against_measurements": {"summary": "This method failed its check, against internal photoemission from one group on 12 channels and photoemission from seven groups on silicon. Between channels, a change in the insulator's conduction edge over the channel's valence edge was 0.68 eV off (root mean square), where 0.5 was allowed and predicting no change gives 0.70. A change of insulator was 0.69 eV off for electrons, against 0.64, and 0.87 for holes, against 0.92. Without silica, both were about twice as far off as predicting no change. Against internal photoemission, the conduction edges of insulators other than silica lay 0.5 eV too low on silicon, on average, and 0.5 eV too high on germanium. Barriers for holes were 0.7 eV too high on average, and Al₂O₃'s and HfO₂'s on silicon 0.9 to 2.3 eV too high. Nine of the alloy channels weren't compared, SiGe among them. The channel's gap, which the barrier for electrons subtracts, is unchecked, as are the density, the permittivity and the bonds.", "properties": {}}, "caveats": ["The potential feels no long-range field, and it sets where the ions near the interface end up, and so the interface's dipole. Melting eight pairs again in r²SCAN moved their mean barriers by up to 0.7 eV, and the standard errors leave that out.", "A stack has a gap if r²SCAN gives it over 0.3 eV at its one k-point. The others are averaged in, and the mean is unsound if they are the majority.", "By our own rule, a cell is partly crystallised if its cations' strongest Bragg peak is over half a perfect crystal's. Glassy ones have 0.15 to 0.4 of it, and some lie between.", "The hybrid's gaps of these glasses can miss those of real films by about 2 eV either way. Silica's is 9.9 eV against a measured 8.9 (Afanas'ev and Stesmans, 2000)."], "this_stack": {"electron_barrier_ev": 1.377, "hole_barrier_ev": 3.125, "r2scan_gap_at_one_k_point_ev": 1.733}, "mean_of_all_stacks": {"electron_barrier_ev": 1.074, "hole_barrier_ev": 3.429, "percent_with_a_gap": 100.0}, "partly_crystallised": false, "strongest_bragg_peak_of_the_cations": 0.296, "mean_atom_of_the_channel_faces": {"bonds_to_insulator_anions": 2.062, "bonds_to_insulator_cations": 0.062, "bonds_along_the_face": 0.0, "share_with_under_four_bonds": 0.0}, "largest_force_left_ev_angstrom": 0.069, "quench_ps": 13.8, "structure_from_learned_potential": {"lattice_angstrom": [[11.336, 0.0, 0.0], [0.0, 11.336, 0.0], [0.0, 0.0, 33.113]], "sites_fractional": [["Ga", 0.0174, 0.0242, 0.4358], ["Ga", 0.2248, 0.2273, 0.428], ["Ga", 0.9688, 0.5012, 0.4293], ["Ga", 0.2838, 0.8036, 0.4354], ["Ga", 0.4843, 0.0008, 0.423], ["Ga", 0.6906, 0.2035, 0.4299], ["Ga", 0.5209, 0.5106, 0.4222], ["Ga", 0.7163, 0.7343, 0.4277], ["As", 0.1082, 0.3731, 0.3899], ["As", 0.3626, 0.1294, 0.3817], ["As", 0.1238, 0.8792, 0.3906], ["As", 0.368, 0.6324, 0.3911], ["As", 0.6235, 0.3639, 0.383], ["As", 0.8657, 0.1212, 0.3917], ["As", 0.6117, 0.8696, 0.3835], ["As", 0.8684, 0.6361, 0.3851], ["Ga", 0.991, 0.2461, 0.3447], ["Ga", 0.2441, 0.997, 0.3425], ["Ga", 0.0036, 0.7535, 0.3439], ["Ga", 0.2435, 0.4983, 0.346], ["Ga", 0.4941, 0.2472, 0.3408], ["Ga", 0.7489, 0.9952, 0.3444], ["Ga", 0.4932, 0.7438, 0.3419], ["Ga", 0.7505, 0.4988, 0.3426], ["As", 0.125, 0.125, 0.2996], ["As", 0.375, 0.375, 0.2996], ["As", 0.125, 0.625, 0.2996], ["As", 0.375, 0.875, 0.2996], ["As", 0.625, 0.125, 0.2996], ["As", 0.875, 0.375, 0.2996], ["As", 0.625, 0.625, 0.2996], ["As", 0.875, 0.875, 0.2996], ["Ga", 0.0, 0.0, 0.2568], ["Ga", 0.25, 0.25, 0.2568], ["Ga", 0.0, 0.5, 0.2568], ["Ga", 0.25, 0.75, 0.2568], ["Ga", 0.5, 0.0, 0.2568], ["Ga", 0.75, 0.25, 0.2568], ["Ga", 0.5, 0.5, 0.2568], ["Ga", 0.75, 0.75, 0.2568], ["As", 0.125, 0.375, 0.214], ["As", 0.375, 0.125, 0.214], ["As", 0.125, 0.875, 0.214], ["As", 0.375, 0.625, 0.214], ["As", 0.625, 0.375, 0.214], ["As", 0.875, 0.125, 0.214], ["As", 0.625, 0.875, 0.214], ["As", 0.875, 0.625, 0.214], ["Ga", 0.0, 0.25, 0.1712], ["Ga", 0.25, 0.0, 0.1712], ["Ga", 0.0, 0.75, 0.1712], ["Ga", 0.25, 0.5, 0.1712], ["Ga", 0.5, 0.25, 0.1712], ["Ga", 0.75, 0.0, 0.1712], ["Ga", 0.5, 0.75, 0.1712], ["Ga", 0.75, 0.5, 0.1712], ["As", 0.125, 0.125, 0.1284], ["As", 0.375, 0.375, 0.1284], ["As", 0.125, 0.625, 0.1284], ["As", 0.375, 0.875, 0.1284], ["As", 0.625, 0.125, 0.1284], ["As", 0.875, 0.375, 0.1284], ["As", 0.625, 0.625, 0.1284], ["As", 0.875, 0.875, 0.1284], ["Ga", 0.9969, 0.0058, 0.0837], ["Ga", 0.2495, 0.2496, 0.0864], ["Ga", 0.0106, 0.4916, 0.084], ["Ga", 0.2535, 0.7466, 0.0828], ["Ga", 0.506, 0.9951, 0.0851], ["Ga", 0.7664, 0.2403, 0.0845], ["Ga", 0.4979, 0.5016, 0.0897], ["Ga", 0.7595, 0.7473, 0.0835], ["As", 0.1478, 0.3742, 0.0381], ["As", 0.3718, 0.1176, 0.0459], ["As", 0.1274, 0.8791, 0.04], ["As", 0.3878, 0.6143, 0.0411], ["As", 0.6326, 0.383, 0.0534], ["As", 0.876, 0.1157, 0.036], ["As", 0.6391, 0.8812, 0.039], ["As", 0.8888, 0.6174, 0.0415], ["Ga", 0.0291, 0.2318, 0.9999], ["Ga", 0.2377, 0.0206, 0.9979], ["Ga", 0.997, 0.7606, 0.9976], ["Ga", 0.3139, 0.4623, 0.9935], ["Ga", 0.505, 0.2543, 0.0165], ["Ga", 0.7514, 0.9386, 0.9762], ["Ga", 0.5324, 0.7298, 0.0028], ["Ga", 0.7237, 0.5219, 0.0053], ["O", 0.2429, 0.2934, 0.9114], ["Ta", 0.9921, 0.0943, 0.5916], ["O", 0.508, 0.2215, 0.8976], ["O", 0.5693, 0.5422, 0.7149], ["O", 0.6156, 0.2091, 0.5748], ["O", 0.3763, 0.9225, 0.4555], ["Ta", 0.7259, 0.9153, 0.7073], ["Ta", 0.8166, 0.9134, 0.5119], ["O", 0.3348, 0.8299, 0.8055], ["O", 0.6844, 0.8514, 0.9309], ["O", 0.6482, 0.8904, 0.758], ["O", 0.1388, 0.8605, 0.5762], ["O", 0.8748, 0.7616, 0.5355], ["O", 0.5678, 0.4211, 0.6335], ["Ta", 0.9909, 0.3363, 0.8331], ["O", 0.0763, 0.7489, 0.949], ["Ta", 0.7129, 0.7024, 0.5675], ["O", 0.3112, 0.5859, 0.7397], ["O", 0.5945, 0.192, 0.9752], ["O", 0.4638, 0.4116, 0.7713], ["O", 0.944, 0.6127, 0.7194], ["Ta", 0.8565, 0.4034, 0.9286], ["Ta", 0.3934, 0.3782, 0.5105], ["O", 0.4665, 0.7522, 0.7399], ["O", 0.6693, 0.095, 0.8613], ["O", 0.0984, 0.0644, 0.887], ["O", 0.904, 0.7527, 0.8926], ["O", 0.6842, 0.6516, 0.8818], ["O", 0.0054, 0.7548, 0.6367], ["O", 0.0542, 0.002, 0.6332], ["O", 0.9168, 0.9489, 0.5695], ["O", 0.1423, 0.138, 0.9715], ["O", 0.1575, 0.6125, 0.6747], ["O", 0.8787, 0.9833, 0.8629], ["Ta", 0.0199, 0.042, 0.8329], ["O", 0.7335, 0.6052, 0.6674], ["Ta", 0.2748, 0.6958, 0.6916], ["O", 0.6712, 0.2347, 0.761], ["O", 0.2541, 0.5109, 0.9455], ["O", 0.8094, 0.0584, 0.944], ["Ta", 0.7037, 0.4659, 0.4906], ["O", 0.6138, 0.4198, 0.8369], ["Ta", 0.4785, 0.319, 0.5964], ["O", 0.7425, 0.3945, 0.5407], ["O", 0.6788, 0.8596, 0.558], ["O", 0.5206, 0.6236, 0.8101], ["O", 0.9459, 0.9658, 0.4822], ["O", 0.346, 0.9827, 0.585], ["Ta", 0.5696, 0.571, 0.6557], ["O", 0.8971, 0.0606, 0.7891], ["O", 0.5523, 0.4697, 0.9129], ["O", 0.8578, 0.2892, 0.7989], ["O", 0.1339, 0.9985, 0.7871], ["O", 0.8622, 0.5642, 0.9436], ["Ta", 0.9918, 0.3318, 0.6692], ["O", 0.3539, 0.2541, 0.7135], ["O", 0.8474, 0.4691, 0.4654], ["Ta", 0.581, 0.3143, 0.9367], ["Ta", 0.4949, 0.0806, 0.8629], ["Ta", 0.5672, 0.3167, 0.7971], ["O", 0.8819, 0.1931, 0.558], ["O", 0.3251, 0.0933, 0.8688], ["Ta", 0.8328, 0.1833, 0.7563], ["O", 0.3119, 0.2915, 0.4702], ["O", 0.5228, 0.4312, 0.4755], ["Ta", 0.9612, 0.6128, 0.7751], ["Ta", 0.7738, 0.7132, 0.9279], ["O", 0.083, 0.1969, 0.8144], ["Ta", 0.181, 0.8373, 0.7878], ["Ta", 0.9927, 0.7845, 0.5809], ["O", 0.3333, 0.3587, 0.6198], ["O", 0.3923, 0.2444, 0.5451], ["O", 0.9423, 0.4825, 0.654], ["O", 0.7299, 0.0588, 0.5176], ["Sr", 0.2779, 0.0657, 0.5159], ["O", 0.579, 0.105, 0.448], ["Ta", 0.3915, 0.8372, 0.917], ["O", 0.5278, 0.9524, 0.8244], ["Ta", 0.0802, 0.7541, 0.8933], ["Ta", 0.3129, 0.2341, 0.6621], ["Ta", 0.2228, 0.9502, 0.6199], ["O", 0.9907, 0.4607, 0.7925], ["Ta", 0.5383, 0.5687, 0.867], ["O", 0.0715, 0.649, 0.5542], ["O", 0.7426, 0.8299, 0.4714], ["O", 0.1294, 0.117, 0.5663], ["O", 0.0685, 0.5626, 0.4686], ["O", 0.0726, 0.8674, 0.8423], ["O", 0.142, 0.3919, 0.8499], ["O", 0.4032, 0.0109, 0.7494], ["O", 0.8359, 0.8017, 0.6921], ["O", 0.6551, 0.6465, 0.9757], ["O", 0.096, 0.6914, 0.7928], ["O", 0.7194, 0.4025, 0.9661], ["O", 0.4928, 0.9626, 0.9031], ["O", 0.4891, 0.44, 0.5547], ["Sr", 0.2776, 0.1713, 0.7748], ["O", 0.2544, 0.0815, 0.6566], ["O", 0.8576, 0.8098, 0.9742], ["O", 0.302, 0.0036, 0.9459], ["O", 0.7937, 0.0651, 0.714], ["O", 0.9687, 0.3205, 0.9559], ["O", 0.8422, 0.6736, 0.6029], ["O", 0.2736, 0.496, 0.5184], ["O", 0.3716, 0.4977, 0.8648], ["O", 0.6236, 0.9262, 0.6665], ["O", 0.4593, 0.7099, 0.8893], ["O", 0.7111, 0.2806, 0.4798], ["Ta", 0.4662, 0.5868, 0.7559], ["O", 0.2332, 0.7439, 0.486], ["O", 0.5974, 0.6629, 0.6061], ["Ta", 0.8924, 0.6517, 0.6648], ["O", 0.1311, 0.6037, 0.8816], ["O", 0.9498, 0.2238, 0.631], ["Ta", 0.736, 0.2207, 0.536], ["O", 0.1394, 0.1147, 0.4556], ["O", 0.4179, 0.7936, 0.9693], ["O", 0.9266, 0.2734, 0.7184], ["O", 0.4409, 0.3615, 0.9771], ["O", 0.7414, 0.2783, 0.9081], ["O", 0.9336, 0.1979, 0.8683], ["Ta", 0.2356, 0.4616, 0.8915], ["Sr", 0.738, 0.8407, 0.8328], ["Sr", 0.5526, 0.0039, 0.603], ["O", 0.6842, 0.6066, 0.5228], ["O", 0.4163, 0.6313, 0.6632], ["O", 0.646, 0.5941, 0.4453], ["O", 0.1506, 0.3131, 0.6711], ["O", 0.2746, 0.8298, 0.6529], ["O", 0.2379, 0.8242, 0.8967], ["Ta", 0.8054, 0.114, 0.8917], ["O", 0.9122, 0.4254, 0.8753], ["O", 0.4624, 0.1862, 0.6348], ["Ta", 0.1617, 0.6151, 0.5087], ["Ta", 0.474, 0.8913, 0.7732], ["Ta", 0.2231, 0.1283, 0.914], ["O", 0.4701, 0.196, 0.8154], ["O", 0.8367, 0.6857, 0.7972], ["O", 0.206, 0.8086, 0.7335]]}, "structure_after_r2scan": {"lattice_angstrom": [[11.336, 0.0, 0.0], [0.0, 11.336, 0.0], [0.0, 0.0, 33.113]], "sites_fractional": [["Ga", 0.0185, 0.0262, 0.4344], ["Ga", 0.2257, 0.2287, 0.4274], ["Ga", 0.9694, 0.502, 0.4278], ["Ga", 0.2843, 0.8061, 0.4345], ["Ga", 0.4849, 0.0021, 0.4226], ["Ga", 0.69, 0.2064, 0.4294], ["Ga", 0.5202, 0.5135, 0.4213], ["Ga", 0.7173, 0.736, 0.4269], ["As", 0.1082, 0.3735, 0.3894], ["As", 0.3631, 0.1307, 0.3813], ["As", 0.1242, 0.8808, 0.39], ["As", 0.367, 0.6343, 0.391], ["As", 0.6236, 0.3665, 0.3825], ["As", 0.8652, 0.1233, 0.3915], ["As", 0.6118, 0.8709, 0.3833], ["As", 0.8694, 0.6383, 0.3845], ["Ga", 0.9909, 0.2455, 0.3443], ["Ga", 0.2448, 0.9977, 0.3422], ["Ga", 0.0047, 0.7547, 0.3434], ["Ga", 0.2438, 0.4985, 0.3458], ["Ga", 0.4952, 0.2481, 0.3405], ["Ga", 0.7493, 0.9963, 0.3443], ["Ga", 0.4935, 0.7444, 0.3417], ["Ga", 0.7514, 0.4998, 0.3425], ["As", 0.125, 0.125, 0.2996], ["As", 0.375, 0.375, 0.2996], ["As", 0.125, 0.625, 0.2996], ["As", 0.375, 0.875, 0.2996], ["As", 0.625, 0.125, 0.2996], ["As", 0.875, 0.375, 0.2996], ["As", 0.625, 0.625, 0.2996], ["As", 0.875, 0.875, 0.2996], ["Ga", 0.0, 0.0, 0.2568], ["Ga", 0.25, 0.25, 0.2568], ["Ga", 0.0, 0.5, 0.2568], ["Ga", 0.25, 0.75, 0.2568], ["Ga", 0.5, 0.0, 0.2568], ["Ga", 0.75, 0.25, 0.2568], ["Ga", 0.5, 0.5, 0.2568], ["Ga", 0.75, 0.75, 0.2568], ["As", 0.125, 0.375, 0.214], ["As", 0.375, 0.125, 0.214], ["As", 0.125, 0.875, 0.214], ["As", 0.375, 0.625, 0.214], ["As", 0.625, 0.375, 0.214], ["As", 0.875, 0.125, 0.214], ["As", 0.625, 0.875, 0.214], ["As", 0.875, 0.625, 0.214], ["Ga", 0.0, 0.25, 0.1712], ["Ga", 0.25, 0.0, 0.1712], ["Ga", 0.0, 0.75, 0.1712], ["Ga", 0.25, 0.5, 0.1712], ["Ga", 0.5, 0.25, 0.1712], ["Ga", 0.75, 0.0, 0.1712], ["Ga", 0.5, 0.75, 0.1712], ["Ga", 0.75, 0.5, 0.1712], ["As", 0.125, 0.125, 0.1284], ["As", 0.375, 0.375, 0.1284], ["As", 0.125, 0.625, 0.1284], ["As", 0.375, 0.875, 0.1284], ["As", 0.625, 0.125, 0.1284], ["As", 0.875, 0.375, 0.1284], ["As", 0.625, 0.625, 0.1284], ["As", 0.875, 0.875, 0.1284], ["Ga", 0.9972, 0.0047, 0.0833], ["Ga", 0.2489, 0.2498, 0.0861], ["Ga", 0.0095, 0.4923, 0.084], ["Ga", 0.2528, 0.7469, 0.0827], ["Ga", 0.5052, 0.9952, 0.085], ["Ga", 0.7651, 0.2399, 0.0846], ["Ga", 0.4973, 0.5019, 0.0892], ["Ga", 0.7575, 0.7483, 0.0836], ["As", 0.1451, 0.3743, 0.0375], ["As", 0.3694, 0.1163, 0.045], ["As", 0.1265, 0.8777, 0.0391], ["As", 0.3843, 0.6138, 0.0404], ["As", 0.6314, 0.3817, 0.0526], ["As", 0.8739, 0.1144, 0.0353], ["As", 0.6367, 0.8808, 0.0387], ["As", 0.8849, 0.6167, 0.0412], ["Ga", 0.0262, 0.2318, 0.9993], ["Ga", 0.2347, 0.0208, 0.9968], ["Ga", 0.993, 0.7589, 0.9974], ["Ga", 0.3091, 0.462, 0.9927], ["Ga", 0.5012, 0.255, 0.0161], ["Ga", 0.7519, 0.9428, 0.9772], ["Ga", 0.5269, 0.7313, 0.0026], ["Ga", 0.7186, 0.5235, 0.0049], ["O", 0.2349, 0.2943, 0.9101], ["Ta", 0.9907, 0.0975, 0.5912], ["O", 0.5028, 0.2213, 0.8968], ["O", 0.5709, 0.5501, 0.7146], ["O", 0.6173, 0.214, 0.5749], ["O", 0.3761, 0.9246, 0.4549], ["Ta", 0.7241, 0.9201, 0.7053], ["Ta", 0.8159, 0.9199, 0.5103], ["O", 0.3298, 0.8358, 0.8042], ["O", 0.68, 0.8554, 0.9317], ["O", 0.6421, 0.8914, 0.7546], ["O", 0.136, 0.865, 0.5753], ["O", 0.8699, 0.765, 0.5345], ["O", 0.5684, 0.4259, 0.6333], ["Ta", 0.9824, 0.3393, 0.8318], ["O", 0.071, 0.7517, 0.9481], ["Ta", 0.7107, 0.71, 0.5655], ["O", 0.3096, 0.5847, 0.7377], ["O", 0.5898, 0.1927, 0.9742], ["O", 0.4611, 0.4144, 0.77], ["O", 0.9516, 0.6248, 0.7186], ["Ta", 0.851, 0.4051, 0.9287], ["Ta", 0.3928, 0.3812, 0.5098], ["O", 0.4552, 0.7561, 0.7382], ["O", 0.6636, 0.0952, 0.8612], ["O", 0.0934, 0.0669, 0.885], ["O", 0.8958, 0.7545, 0.8921], ["O", 0.676, 0.6545, 0.8819], ["O", 0.0122, 0.7498, 0.6351], ["O", 0.0466, 0.9999, 0.6324], ["O", 0.9146, 0.9525, 0.5679], ["O", 0.1382, 0.1374, 0.9704], ["O", 0.1665, 0.6144, 0.6717], ["O", 0.8715, 0.9849, 0.8612], ["Ta", 0.0113, 0.0449, 0.8313], ["O", 0.7344, 0.6109, 0.6667], ["Ta", 0.2773, 0.7011, 0.691], ["O", 0.6649, 0.2383, 0.7577], ["O", 0.2486, 0.5104, 0.9445], ["O", 0.8111, 0.058, 0.943], ["Ta", 0.7031, 0.4686, 0.4891], ["O", 0.6081, 0.4245, 0.8358], ["Ta", 0.479, 0.3236, 0.5958], ["O", 0.7463, 0.3986, 0.5397], ["O", 0.6712, 0.8648, 0.5553], ["O", 0.5171, 0.6278, 0.8091], ["O", 0.9468, 0.9678, 0.4809], ["O", 0.3439, 0.9845, 0.584], ["Ta", 0.5719, 0.5773, 0.6544], ["O", 0.8912, 0.0649, 0.7869], ["O", 0.5436, 0.4706, 0.9118], ["O", 0.8453, 0.2925, 0.7983], ["O", 0.1293, 0.0024, 0.7864], ["O", 0.8564, 0.5664, 0.9435], ["Ta", 0.9892, 0.3374, 0.6682], ["O", 0.349, 0.2563, 0.7127], ["O", 0.8457, 0.4712, 0.4634], ["Ta", 0.5753, 0.315, 0.9363], ["Ta", 0.4891, 0.0837, 0.8614], ["Ta", 0.5659, 0.3204, 0.7957], ["O", 0.884, 0.1959, 0.5565], ["O", 0.3195, 0.0963, 0.8674], ["Ta", 0.8273, 0.189, 0.7544], ["O", 0.3137, 0.2897, 0.4702], ["O", 0.522, 0.4342, 0.4746], ["Ta", 0.9609, 0.6181, 0.7745], ["Ta", 0.7667, 0.7158, 0.9284], ["O", 0.0733, 0.2016, 0.8118], ["Ta", 0.1755, 0.8408, 0.7874], ["Ta", 0.99, 0.7865, 0.5794], ["O", 0.3351, 0.3671, 0.6199], ["O", 0.3894, 0.2496, 0.5458], ["O", 0.94, 0.4892, 0.6535], ["O", 0.7305, 0.0653, 0.5157], ["Sr", 0.2783, 0.0696, 0.5146], ["O", 0.579, 0.1074, 0.4473], ["Ta", 0.3832, 0.8392, 0.9163], ["O", 0.5251, 0.9575, 0.8215], ["Ta", 0.0718, 0.7557, 0.8927], ["Ta", 0.3095, 0.2409, 0.661], ["Ta", 0.2191, 0.9549, 0.6186], ["O", 0.9801, 0.4634, 0.7911], ["Ta", 0.5307, 0.5708, 0.8666], ["O", 0.0674, 0.6543, 0.552], ["O", 0.7423, 0.8354, 0.47], ["O", 0.1307, 0.1177, 0.5674], ["O", 0.0694, 0.562, 0.467], ["O", 0.0639, 0.8712, 0.8407], ["O", 0.1337, 0.3947, 0.8485], ["O", 0.3974, 0.016, 0.7478], ["O", 0.8375, 0.8095, 0.6898], ["O", 0.65, 0.6485, 0.9752], ["O", 0.096, 0.6912, 0.7944], ["O", 0.7117, 0.4056, 0.9649], ["O", 0.4861, 0.9605, 0.8999], ["O", 0.4923, 0.4416, 0.5536], ["Sr", 0.272, 0.1778, 0.7752], ["O", 0.2442, 0.0919, 0.6535], ["O", 0.8536, 0.8103, 0.9742], ["O", 0.2978, 0.0033, 0.9443], ["O", 0.7887, 0.0708, 0.712], ["O", 0.9629, 0.3228, 0.9561], ["O", 0.8373, 0.6937, 0.6035], ["O", 0.2744, 0.4989, 0.5172], ["O", 0.3637, 0.4999, 0.8634], ["O", 0.6223, 0.9289, 0.6644], ["O", 0.4504, 0.7107, 0.8884], ["O", 0.7092, 0.2844, 0.4793], ["Ta", 0.4638, 0.5891, 0.7549], ["O", 0.2305, 0.7465, 0.4846], ["O", 0.5969, 0.6666, 0.6046], ["Ta", 0.8945, 0.6586, 0.6643], ["O", 0.1216, 0.6044, 0.8818], ["O", 0.9486, 0.2274, 0.6303], ["Ta", 0.737, 0.2267, 0.5357], ["O", 0.1393, 0.1168, 0.4547], ["O", 0.4133, 0.7948, 0.9683], ["O", 0.9236, 0.2797, 0.7176], ["O", 0.437, 0.3619, 0.9765], ["O", 0.7365, 0.2783, 0.9079], ["O", 0.927, 0.1977, 0.8659], ["Ta", 0.2279, 0.4635, 0.8905], ["Sr", 0.7304, 0.8388, 0.8334], ["Sr", 0.5494, 0.0075, 0.6014], ["O", 0.6849, 0.6088, 0.522], ["O", 0.4202, 0.6415, 0.6624], ["O", 0.645, 0.597, 0.4445], ["O", 0.148, 0.3214, 0.6702], ["O", 0.273, 0.8388, 0.6532], ["O", 0.2299, 0.8257, 0.895], ["Ta", 0.8003, 0.1153, 0.8911], ["O", 0.9045, 0.424, 0.8748], ["O", 0.4581, 0.1897, 0.6338], ["Ta", 0.1607, 0.6173, 0.5072], ["Ta", 0.4685, 0.8961, 0.7711], ["Ta", 0.2168, 0.1295, 0.913], ["O", 0.4678, 0.2002, 0.8142], ["O", 0.8364, 0.6939, 0.7952], ["O", 0.1978, 0.8083, 0.733]]}, "definitions": "The barrier for holes is the channel's valence edge less the insulator's, and that for electrons is the insulator's conduction edge less the channel's. By our own rule, the glass's valence edge passes over one filled level for every 20 anions, which in oxides usually puts it 0.2 to 0.7 eV under the highest, and with nitrogen can put it further. Its conduction edge passes over up to as many empty levels that are spread over fewer than ten atoms.", "run_times": ["r²SCAN and HSE06 on the channel's crystal in our DFT code (8 atoms): 46 s on 16 vCPUs (Intel Xeon).", "melt, quench and vibrations of the glass with PET-MAD, 6 runs (97 atoms): 2,061 to 2,220 s each on 4 vCPUs (AMD EPYC).", "r²SCAN relaxation of the glass in our DFT code, 6 runs (97 atoms): 237 to 556 s each on 16 vCPUs (AMD EPYC, Intel Xeon).", "levels of the glass in our DFT code, once with HSE06 and twice with dielectric-dependent PBE0, 6 runs (97 atoms): 220 to 418 s each on 16 vCPUs (AMD EPYC, Intel Xeon).", "melt and quench of the insulator on the channel with PET-MAD, 10 runs (227 atoms): 499 to 1,467 s each on 16 vCPUs (AMD EPYC, Intel Xeon).", "r²SCAN relaxation of the stack in our DFT code, 10 runs (227 atoms): 198 to 867 s each on 16 vCPUs (Intel Xeon)."]}